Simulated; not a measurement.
{"formula": "Cu2SiSe3", "space_group": "Cc", "property": "point defect", "of": {"defect": "interstitial Si"}, "method": {"name": "HSE06 supercell at one k-point, with the atoms held where r²SCAN left them after a search in PBEsol, and corrected for its size", "program": "VASP 6.6.1, with our DFT code for the band gap and the permittivities, and pydefect 0.10.1 for the correction", "known_error": "This sort of defect wasn't checked systematically, but donors' levels deeper than 0.1 eV were 0.3 eV from measured ones on average, and anion vacancies' 0.5 eV."}, "notes": ["Charges from +4 to −2 were calculated, in a supercell of 48 atoms whose images lie 10.2 Å apart. There, at one mean-value k-point, away from Γ, VASP relaxed 26 defect structures with PBEsol, and then, with r²SCAN, the best at each charge that the defect held. A relaxation stops, often at its first step in the second functional, once it is predicted to gain under 4 meV more in the first or 8 meV in the second, and that gain is counted. One that runs out of steps may have up to 50 meV left. The size correction (after Kumagai and Oba) uses a static permittivity of 11.2 to 13.8 by axis.", "Each charge's spin was chosen in PBEsol, at a k-point that splits degenerate levels, so a higher one may be the true one. Only its likeliest places were calculated, so a lower one may have been missed. Only the nearest neighbours are listed, so longer bonds may be left out.", "The remaining notes are on the crystal's structure and ground state.", "r²SCAN puts Cu's and Ag's filled d levels too high, so such a compound's gap is typically 0.6 to 1.1 eV too narrow, and can close."], "caution": "Some of these results are doubtful; see the notes after them.", "values": {"host_band_gap_eV": 1.4, "stable_charges": [2, 0, -1, -2], "transition_levels": [{"charges": "+2/0", "above_valence_band_eV": 0.39, "below_conduction_band_eV": 1.01}, {"charges": "0/-1", "above_valence_band_eV": 1.09, "below_conduction_band_eV": 0.31}, {"charges": "-1/-2", "above_valence_band_eV": 1.35, "below_conduction_band_eV": 0.05}]}, "structure": {"cell": {"a": 6.676, "b": 11.727, "c": 6.681, "beta": 108.48}, "sites": [["Cu", "4a", 0, 0.0867, 0], ["Cu", "4a", 0.0088, 0.2548, 0.5013], ["Si", "4a", 0.0262, 0.4151, 0.0227], ["Se", "4a", 0.3828, 0.4152, 0.1217], ["Se", "4a", 0.3876, 0.0786, 0.143], ["Se", "4a", 0.3875, 0.2418, 0.6251]], "relaxed_in": "r²SCAN", "starting_structure": "a calculated one from the Materials Project"}, "ground_state": {"method": "r²SCAN", "program": "our DFT code", "energy_above_hull_meV_per_atom": 19, "magnetic_order": "none"}, "notes_on_the_results": {"notes": ["VASP then ran HSE06 on five of the defect's structures and on the perfect cell, with the atoms held. Those are the states that were stable in r²SCAN or might become so, and the hybrid hasn't tested any other charge. The valence-band top is the perfect cell's highest level, moved by r²SCAN's step from its k-point to the true top, and the gap of 1.4 eV is HSE06's by our DFT code.", "As the Fermi level rises through the gap, the defect's charge goes from +2 to 0, then −1, then −2. (+2/0) lies 0.39 eV above the valence-band top and 1.01 eV below the conduction-band bottom. It takes more than one electron at once (negative U), and there the charge +1 lies 0.14 eV higher. (0/−1) lies 1.09 eV above the valence-band top and 0.31 eV below the conduction-band bottom. (−1/−2) lies 1.35 eV above the valence-band top and 0.05 eV below the conduction-band bottom.", "Counting from the valence-band top, the study from r²SCAN's energies, in the same gap, has (+2/0) at 0.51 eV; (0/−1) at 1.09 eV.", "At a charge of +2, it has 3 Cu at 2.34 to 2.38 Å, 1 Si at 2.59 Å and 3 Se at 2.67 to 2.79 Å. At a charge of 0, it has 1 Si at 2.29 Å, 1 Se at 2.45 Å and 3 Cu at 2.47 Å, and one Se atom has moved 0.8 Å away from it. At a charge of −1, with one unpaired electron and 60% of the atoms' spin on one Si and four Cu, it has 1 Si at 2.26 Å, 1 Se at 2.34 Å and 4 Cu at 2.35 to 2.50 Å, and 2 Cu atoms have moved 1.4 to 1.5 Å towards it. At a charge of −2, it has 1 Si at 2.26 Å, 4 Cu at 2.33 to 2.46 Å and 1 Se at 2.33 Å, and 2 Cu atoms have moved 1.4 to 1.5 Å towards it.", "That near the conduction-band bottom, and at so high a charge, (−1/−2) may not lie in the gap at all, given the error of the correction for the cell's size."]}, "run_times": {"this_property": ["Our DFT code, r²SCAN single point (12 atoms, 36 k-points): 16 s on 4 vCPUs (AMD EPYC).", "Our DFT code, HSE06 single point with band energies (12 atoms, 4×4×4 k-mesh, bands at 1 k-point): 2.0 min on 16 vCPUs (AMD EPYC).", "Our DFT code, r²SCAN single point with band energies (12 atoms, 80 k-points, bands at 4 k-points): 26 s on 4 vCPUs (AMD EPYC).", "Our DFT code, r²SCAN DFPT Γ-point phonons, permittivity and Born charges with their ground state (12 atoms, 180 k-points, 180-point k-mesh for the density and further k-points of its own for the field's response): 3.1 min on 16 vCPUs (AMD EPYC).", "pydefect, finite-size charge corrections, 29 runs: 1 to 3 s each on 4 vCPUs, summing to 66 s.", "Its runs, timed or not, include those on the perfect crystal, and the semilocal search for the defect's structures."]}}